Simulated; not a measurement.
{"formula": "Ga2(SO4)(TeO3)(OH)2", "space_group": "P2_1/m", "property": "shifts of the vibrations at Γ with pressure", "method": {"name": "harmonic modes at Γ, from force constants by displacements in r²SCAN+rVV10, in cells with 2% less and more volume, with the shape and atoms relaxed", "program": "The DFT code, with our own scripts for the modes and their slopes", "known_error": "In our tests on 14 insulators without moments, half of 62 measured slopes, all under 10 cm⁻¹ per GPa, were met within 0.4, and nine in ten within 1.1."}, "notes": ["A Grüneisen parameter is −d ln ν/d ln V, and a slope is that times the frequency over the bulk modulus, both at zero pressure and 0 K.", "In our tests, two codes' Grüneisen parameters differed by up to 0.15 for lines above 170 cm⁻¹, and mostly by up to 0.4 for those from 90 to 150, and none under 90 was compared. For a line near 90 cm⁻¹ that pressure softens fast, they were −5.9 and −4.4.", "Polar modes are taken at their transverse frequencies.", "The cell's angles change too, so the axes' changes needn't add up to the volume's.", "Wavevectors q are in the reciprocal axes of the conventional cell.", "The values leave out spin–orbit coupling.", "The remaining notes are on the crystal's structure and ground state.", "The gap in r²SCAN+rVV10 is typically 20 to 30% too narrow, by our tests."], "caution": "Some of these results are doubtful; see the notes after them.", "structure": {"cell": {"a": 5.004, "b": 9.725, "c": 6.938, "beta": 93.86}, "sites": [["Ga", "4f", 0.2422, 0.0771, 0.4438], ["H", "4f", 0.167, -0.0378, 0.7772], ["Te", "2e", 0.8122, 0.25, 0.6955], ["S", "2e", 0.4624, 0.25, 0.0992], ["O", "2e", 0.0722, 0.25, 0.495], ["O", "2e", 0.3887, 0.25, 0.8906], ["O", "2e", 0.7522, 0.25, 0.1382], ["O", "4f", 0.0679, 0.0178, 0.6808], ["O", "4f", 0.3422, 0.1244, 0.1849], ["O", "4f", 0.4031, 0.6103, 0.433]], "relaxed_in": "r²SCAN+rVV10", "starting_structure": "a measured one from the Crystallography Open Database"}, "values": {"highest_mode_slope_cm-1_per_GPa": 3.6, "highest_mode_gruneisen_parameter": 0.05, "least_gruneisen_parameter_of_modes_from_50_cm-1": -0.42, "modes": [{"frequency_cm-1": 67, "symmetry": "Au", "allowed_in": "infrared", "gruneisen_parameter": 1.5, "slope_cm-1_per_GPa": 1.9, "kinetic_energy_and_motion": "O 75%"}, {"frequency_cm-1": 69, "symmetry": "Bg", "allowed_in": "Raman", "gruneisen_parameter": 1.7, "slope_cm-1_per_GPa": 2.3, "kinetic_energy_and_motion": "O 80%, S 17%"}, {"frequency_cm-1": 78, "symmetry": "Au", "allowed_in": "infrared", "gruneisen_parameter": 1.2, "slope_cm-1_per_GPa": 1.8, "kinetic_energy_and_motion": "Ga 51%, O 34%"}, {"frequency_cm-1": 81, "symmetry": "Ag", "allowed_in": "Raman", "gruneisen_parameter": 0.8, "slope_cm-1_per_GPa": 1.2, "kinetic_energy_and_motion": "Te 41%, O 26%, Ga 24%"}, {"frequency_cm-1": 108, "symmetry": "Ag", "allowed_in": "Raman", "gruneisen_parameter": 1.2, "slope_cm-1_per_GPa": 2.5, "kinetic_energy_and_motion": "O 54%, S 25%, Te 16%; shifts SO₄ groups"}, {"frequency_cm-1": 117, "symmetry": "Bu", "allowed_in": "infrared", "gruneisen_parameter": 1.0, "slope_cm-1_per_GPa": 2.3, "kinetic_energy_and_motion": "O 54%, S 23%; shifts SO₄ groups"}, {"frequency_cm-1": 119, "symmetry": "Bg", "allowed_in": "Raman", "gruneisen_parameter": 0.5, "slope_cm-1_per_GPa": 1.2, "kinetic_energy_and_motion": "O 85%"}, {"frequency_cm-1": 129, "symmetry": "Ag", "allowed_in": "Raman", "gruneisen_parameter": 0.7, "slope_cm-1_per_GPa": 1.6, "kinetic_energy_and_motion": "Te 48%, O 33%"}, {"frequency_cm-1": 130, "symmetry": "Au", "allowed_in": "infrared", "gruneisen_parameter": 1.5, "slope_cm-1_per_GPa": 3.7, "kinetic_energy_and_motion": "O 62%, Ga 31%"}, {"frequency_cm-1": 137, "symmetry": "Bg", "allowed_in": "Raman", "gruneisen_parameter": -0.1, "slope_cm-1_per_GPa": -0.2, "kinetic_energy_and_motion": "Ga 54%, Te 29%"}, {"frequency_cm-1": 138, "symmetry": "Bu", "allowed_in": "infrared", "gruneisen_parameter": 1.2, "slope_cm-1_per_GPa": 3.2, "kinetic_energy_and_motion": "O 90%; turns SO₄ groups"}, {"frequency_cm-1": 143, "symmetry": "Ag", "allowed_in": "Raman", "gruneisen_parameter": 1.1, "slope_cm-1_per_GPa": 3.1, "kinetic_energy_and_motion": "O 79%; turns SO₄ groups"}, {"frequency_cm-1": 154, "symmetry": "Au", "allowed_in": "infrared", "gruneisen_parameter": 0.1, "slope_cm-1_per_GPa": 0.3, "kinetic_energy_and_motion": "O 50%, Ga 31%"}, {"frequency_cm-1": 154, "symmetry": "Bg", "allowed_in": "Raman", "gruneisen_parameter": 0.4, "slope_cm-1_per_GPa": 1.1, "kinetic_energy_and_motion": "Ga 58%, O 22%, Te 20%"}, {"frequency_cm-1": 170, "symmetry": "Bu", "allowed_in": "infrared", "gruneisen_parameter": 0.89, "slope_cm-1_per_GPa": 2.9, "kinetic_energy_and_motion": "Te 42%, Ga 31%, O 22%"}, {"frequency_cm-1": 190, "symmetry": "Bu", "allowed_in": "infrared", "gruneisen_parameter": 1.04, "slope_cm-1_per_GPa": 3.8, "kinetic_energy_and_motion": "O 42%, Te 34%, Ga 19%"}, {"frequency_cm-1": 191, "symmetry": "Au", "allowed_in": "infrared", "gruneisen_parameter": 0.15, "slope_cm-1_per_GPa": 0.6, "kinetic_energy_and_motion": "O 46%, Ga 31%"}, {"frequency_cm-1": 191, "symmetry": "Ag", "allowed_in": "Raman", "gruneisen_parameter": 0.88, "slope_cm-1_per_GPa": 3.2, "kinetic_energy_and_motion": "Te 47%, O 24%, Ga 23%"}, {"frequency_cm-1": 209, "symmetry": "Bg", "allowed_in": "Raman", "gruneisen_parameter": 0.79, "slope_cm-1_per_GPa": 3.2, "kinetic_energy_and_motion": "Te 41%, Ga 36%, O 21%"}, {"frequency_cm-1": 225, "symmetry": "Ag", "allowed_in": "Raman", "gruneisen_parameter": 0.5, "slope_cm-1_per_GPa": 2.2, "kinetic_energy_and_motion": "Ga 48%, O 45%"}, {"frequency_cm-1": 226, "symmetry": "Bu", "allowed_in": "infrared", "gruneisen_parameter": 0.46, "slope_cm-1_per_GPa": 2.0, "kinetic_energy_and_motion": "O 42%, Ga 29%, Te 20%"}, {"frequency_cm-1": 233, "symmetry": "Au", "allowed_in": "infrared", "gruneisen_parameter": 0.14, "slope_cm-1_per_GPa": 0.6, "kinetic_energy_and_motion": "O 78%, Ga 16%; turns SO₄ groups"}, {"frequency_cm-1": 234, "symmetry": "Ag", "allowed_in": "Raman", "gruneisen_parameter": 0.96, "slope_cm-1_per_GPa": 4.3, "kinetic_energy_and_motion": "O 73%, Ga 18%"}, {"frequency_cm-1": 244, "symmetry": "Bg", "allowed_in": "Raman", "gruneisen_parameter": 0.33, "slope_cm-1_per_GPa": 1.5, "kinetic_energy_and_motion": "O 72%, Ga 25%"}, {"frequency_cm-1": 256, "symmetry": "Bg", "allowed_in": "Raman", "gruneisen_parameter": 0.48, "slope_cm-1_per_GPa": 2.3, "kinetic_energy_and_motion": "O 87%"}, {"frequency_cm-1": 266, "symmetry": "Bg", "allowed_in": "Raman", "gruneisen_parameter": 0.7, "slope_cm-1_per_GPa": 3.6, "kinetic_energy_and_motion": "Ga 68%, O 28%"}, {"frequency_cm-1": 268, "symmetry": "Ag", "allowed_in": "Raman", "gruneisen_parameter": 0.6, "slope_cm-1_per_GPa": 3.1, "kinetic_energy_and_motion": "O 66%, Ga 18%"}, {"frequency_cm-1": 275, "symmetry": "Bu", "allowed_in": "infrared", "gruneisen_parameter": 0.26, "slope_cm-1_per_GPa": 1.4, "kinetic_energy_and_motion": "O 45%, Ga 43%"}, {"frequency_cm-1": 279, "symmetry": "Au", "allowed_in": "infrared", "gruneisen_parameter": 0.72, "slope_cm-1_per_GPa": 3.9, "kinetic_energy_and_motion": "Ga 46%, O 36%, Te 16%"}, {"frequency_cm-1": 286, "symmetry": "Au", "allowed_in": "infrared", "gruneisen_parameter": 0.35, "slope_cm-1_per_GPa": 1.9, "kinetic_energy_and_motion": "O 87%"}, {"frequency_cm-1": 291, "symmetry": "Ag", "allowed_in": "Raman", "gruneisen_parameter": 0.55, "slope_cm-1_per_GPa": 3.1, "kinetic_energy_and_motion": "O 48%, Ga 47%"}, {"frequency_cm-1": 291, "symmetry": "Bu", "allowed_in": "infrared", "gruneisen_parameter": 0.74, "slope_cm-1_per_GPa": 4.1, "kinetic_energy_and_motion": "O 74%, Ga 20%"}, {"frequency_cm-1": 299, "symmetry": "Ag", "allowed_in": "Raman", "gruneisen_parameter": 0.73, "slope_cm-1_per_GPa": 4.2, "kinetic_energy_and_motion": "Ga 64%, O 24%"}, {"frequency_cm-1": 303, "symmetry": "Bg", "allowed_in": "Raman", "gruneisen_parameter": 0.33, "slope_cm-1_per_GPa": 1.9, "kinetic_energy_and_motion": "O 73%, Ga 20%; shifts OH groups"}, {"frequency_cm-1": 315, "symmetry": "Bu", "allowed_in": "infrared", "gruneisen_parameter": 0.43, "slope_cm-1_per_GPa": 2.6, "kinetic_energy_and_motion": "O 62%, Ga 27%"}, {"frequency_cm-1": 369, "symmetry": "Ag", "allowed_in": "Raman", "gruneisen_parameter": 0.63, "slope_cm-1_per_GPa": 4.5, "kinetic_energy_and_motion": "O 78%"}, {"frequency_cm-1": 371, "symmetry": "Bu", "allowed_in": "infrared", "gruneisen_parameter": 0.67, "slope_cm-1_per_GPa": 4.8, "kinetic_energy_and_motion": "O 66%, Ga 17%"}, {"frequency_cm-1": 381, "symmetry": "Au", "allowed_in": "infrared", "gruneisen_parameter": 0.4, "slope_cm-1_per_GPa": 3.0, "kinetic_energy_and_motion": "O 78%; stretches Ga–O"}, {"frequency_cm-1": 397, "symmetry": "Bg", "allowed_in": "Raman", "gruneisen_parameter": 0.6, "slope_cm-1_per_GPa": 4.5, "kinetic_energy_and_motion": "O 84%; shifts OH groups"}, {"frequency_cm-1": 414, "symmetry": "Ag", "allowed_in": "Raman", "gruneisen_parameter": 0.38, "slope_cm-1_per_GPa": 3.0, "kinetic_energy_and_motion": "O 80%; shifts OH groups"}, {"frequency_cm-1": 431, "symmetry": "Bg", "allowed_in": "Raman", "gruneisen_parameter": 0.39, "slope_cm-1_per_GPa": 3.2, "kinetic_energy_and_motion": "O 96%; bends SO₄ groups"}, {"frequency_cm-1": 434, "symmetry": "Au", "allowed_in": "infrared", "gruneisen_parameter": 0.35, "slope_cm-1_per_GPa": 2.9, "kinetic_energy_and_motion": "O 93%; bends SO₄ groups"}, {"frequency_cm-1": 435, "symmetry": "Bu", "allowed_in": "infrared", "gruneisen_parameter": 0.16, "slope_cm-1_per_GPa": 1.3, "kinetic_energy_and_motion": "O 79%; shifts OH groups"}, {"frequency_cm-1": 449, "symmetry": "Bg", "allowed_in": "Raman", "gruneisen_parameter": 0.45, "slope_cm-1_per_GPa": 3.9, "kinetic_energy_and_motion": "O 91%; stretches Ga–O"}, {"frequency_cm-1": 454, "symmetry": "Au", "allowed_in": "infrared", "gruneisen_parameter": 0.53, "slope_cm-1_per_GPa": 4.6, "kinetic_energy_and_motion": "O 78%, Ga 18%; stretches Ga–O"}, {"frequency_cm-1": 459, "symmetry": "Bu", "allowed_in": "infrared", "gruneisen_parameter": 0.32, "slope_cm-1_per_GPa": 2.9, "kinetic_energy_and_motion": "O 86%; stretches Ga–O"}, {"frequency_cm-1": 468, "symmetry": "Ag", "allowed_in": "Raman", "gruneisen_parameter": 0.01, "slope_cm-1_per_GPa": 0.1, "kinetic_energy_and_motion": "O 95%; bends SO₄ groups"}, {"frequency_cm-1": 475, "symmetry": "Bu", "allowed_in": "infrared", "gruneisen_parameter": 0.09, "slope_cm-1_per_GPa": 0.9, "kinetic_energy_and_motion": "O 87%; bends SO₄ groups"}, {"frequency_cm-1": 497, "symmetry": "Ag", "allowed_in": "Raman", "gruneisen_parameter": 0.27, "slope_cm-1_per_GPa": 2.6, "kinetic_energy_and_motion": "O 90%; stretches Ga–O"}, {"frequency_cm-1": 513, "symmetry": "Au", "allowed_in": "infrared", "gruneisen_parameter": 0.76, "slope_cm-1_per_GPa": 7.5, "kinetic_energy_and_motion": "O 90%; stretches Ga–O"}, {"frequency_cm-1": 540, "symmetry": "Bg", "allowed_in": "Raman", "gruneisen_parameter": 0.59, "slope_cm-1_per_GPa": 6.2, "kinetic_energy_and_motion": "O 90%; stretches Ga–O"}, {"frequency_cm-1": 558, "symmetry": "Bu", "allowed_in": "infrared", "gruneisen_parameter": 0.57, "slope_cm-1_per_GPa": 6.1, "kinetic_energy_and_motion": "O 89%; stretches Te–O and Ga–O"}, {"frequency_cm-1": 562, "symmetry": "Ag", "allowed_in": "Raman", "gruneisen_parameter": 0.54, "slope_cm-1_per_GPa": 5.9, "kinetic_energy_and_motion": "O 90%; stretches Ga–O"}, {"frequency_cm-1": 583, "symmetry": "Ag", "allowed_in": "Raman", "gruneisen_parameter": 0.39, "slope_cm-1_per_GPa": 4.4, "kinetic_energy_and_motion": "O 82%, S 16%"}, {"frequency_cm-1": 591, "symmetry": "Bu", "allowed_in": "infrared", "gruneisen_parameter": 0.47, "slope_cm-1_per_GPa": 5.3, "kinetic_energy_and_motion": "O 87%; stretches Ga–O"}, {"frequency_cm-1": 594, "symmetry": "Ag", "allowed_in": "Raman", "gruneisen_parameter": 0.25, "slope_cm-1_per_GPa": 2.8, "kinetic_energy_and_motion": "O 79%, S 18%; bends SO₄ groups"}, {"frequency_cm-1": 597, "symmetry": "Bu", "allowed_in": "infrared", "gruneisen_parameter": 0.39, "slope_cm-1_per_GPa": 4.5, "kinetic_energy_and_motion": "O 80%, S 17%; bends SO₄ groups"}, {"frequency_cm-1": 612, "symmetry": "Bu", "allowed_in": "infrared", "gruneisen_parameter": 0.29, "slope_cm-1_per_GPa": 3.5, "kinetic_energy_and_motion": "O 81%; bends SO₄ groups"}, {"frequency_cm-1": 624, "symmetry": "Au", "allowed_in": "infrared", "gruneisen_parameter": 0.11, "slope_cm-1_per_GPa": 1.4, "kinetic_energy_and_motion": "O 64%, H 25%; stretches Ga–O"}, {"frequency_cm-1": 626, "symmetry": "Ag", "allowed_in": "Raman", "gruneisen_parameter": 0.43, "slope_cm-1_per_GPa": 5.2, "kinetic_energy_and_motion": "O 89%"}, {"frequency_cm-1": 634, "symmetry": "Au", "allowed_in": "infrared", "gruneisen_parameter": 0.58, "slope_cm-1_per_GPa": 7.1, "kinetic_energy_and_motion": "O 94%; stretches Ga–O and Te–O"}, {"frequency_cm-1": 649, "symmetry": "Bg", "allowed_in": "Raman", "gruneisen_parameter": 0.48, "slope_cm-1_per_GPa": 6.0, "kinetic_energy_and_motion": "O 86%; stretches Ga–O"}, {"frequency_cm-1": 649, "symmetry": "Au", "allowed_in": "infrared", "gruneisen_parameter": 0.34, "slope_cm-1_per_GPa": 4.2, "kinetic_energy_and_motion": "O 82%, S 16%; stretches Ga–O"}, {"frequency_cm-1": 654, "symmetry": "Bg", "allowed_in": "Raman", "gruneisen_parameter": 0.23, "slope_cm-1_per_GPa": 2.9, "kinetic_energy_and_motion": "O 79%, S 15%; bends SO₄ groups"}, {"frequency_cm-1": 675, "symmetry": "Au", "allowed_in": "infrared", "gruneisen_parameter": 0.06, "slope_cm-1_per_GPa": 0.8, "kinetic_energy_and_motion": "H 51%, O 44%; turns OH groups"}, {"frequency_cm-1": 698, "symmetry": "Bu", "allowed_in": "infrared", "gruneisen_parameter": 0.12, "slope_cm-1_per_GPa": 1.6, "kinetic_energy_and_motion": "H 65%, O 32%; turns OH groups"}, {"frequency_cm-1": 714, "symmetry": "Bg", "allowed_in": "Raman", "gruneisen_parameter": -0.23, "slope_cm-1_per_GPa": -3.2, "kinetic_energy_and_motion": "H 80%, O 19%; turns OH groups"}, {"frequency_cm-1": 717, "symmetry": "Ag", "allowed_in": "Raman", "gruneisen_parameter": -0.24, "slope_cm-1_per_GPa": -3.3, "kinetic_energy_and_motion": "H 79%, O 20%; turns OH groups"}, {"frequency_cm-1": 718, "symmetry": "Bu", "allowed_in": "infrared", "gruneisen_parameter": 0.34, "slope_cm-1_per_GPa": 4.7, "kinetic_energy_and_motion": "O 88%; stretches Te–O and Ga–O"}, {"frequency_cm-1": 765, "symmetry": "Bg", "allowed_in": "Raman", "gruneisen_parameter": 0.52, "slope_cm-1_per_GPa": 7.7, "kinetic_energy_and_motion": "O 91%; stretches Te–O and Ga–O"}, {"frequency_cm-1": 784, "symmetry": "Ag", "allowed_in": "Raman", "gruneisen_parameter": 0.48, "slope_cm-1_per_GPa": 7.2, "kinetic_energy_and_motion": "O 94%; stretches Te–O and Ga–O"}, {"frequency_cm-1": 836, "symmetry": "Au", "allowed_in": "infrared", "gruneisen_parameter": -0.42, "slope_cm-1_per_GPa": -6.8, "kinetic_energy_and_motion": "H 89%; turns OH groups"}, {"frequency_cm-1": 845, "symmetry": "Bu", "allowed_in": "infrared", "gruneisen_parameter": -0.41, "slope_cm-1_per_GPa": -6.6, "kinetic_energy_and_motion": "H 86%; turns OH groups"}, {"frequency_cm-1": 851, "symmetry": "Bg", "allowed_in": "Raman", "gruneisen_parameter": -0.3, "slope_cm-1_per_GPa": -5.0, "kinetic_energy_and_motion": "H 84%, O 15%; turns OH groups"}, {"frequency_cm-1": 851, "symmetry": "Ag", "allowed_in": "Raman", "gruneisen_parameter": -0.32, "slope_cm-1_per_GPa": -5.3, "kinetic_energy_and_motion": "H 86%; turns OH groups"}, {"frequency_cm-1": 996, "symmetry": "Ag", "allowed_in": "Raman", "gruneisen_parameter": 0.13, "slope_cm-1_per_GPa": 2.5, "kinetic_energy_and_motion": "O 97%; stretches S–O symmetrically"}, {"frequency_cm-1": 997, "symmetry": "Bu", "allowed_in": "infrared", "gruneisen_parameter": 0.14, "slope_cm-1_per_GPa": 2.7, "kinetic_energy_and_motion": "O 97%; stretches S–O symmetrically"}, {"frequency_cm-1": 1038, "symmetry": "Au", "allowed_in": "infrared", "gruneisen_parameter": 0.29, "slope_cm-1_per_GPa": 5.8, "kinetic_energy_and_motion": "O 61%, S 39%; stretches S–O antisymmetrically"}, {"frequency_cm-1": 1071, "symmetry": "Bg", "allowed_in": "Raman", "gruneisen_parameter": 0.31, "slope_cm-1_per_GPa": 6.3, "kinetic_energy_and_motion": "O 60%, S 39%; stretches S–O antisymmetrically"}, {"frequency_cm-1": 1114, "symmetry": "Ag", "allowed_in": "Raman", "gruneisen_parameter": 0.24, "slope_cm-1_per_GPa": 5.2, "kinetic_energy_and_motion": "O 59%, S 41%; stretches S–O antisymmetrically"}, {"frequency_cm-1": 1127, "symmetry": "Bu", "allowed_in": "infrared", "gruneisen_parameter": 0.23, "slope_cm-1_per_GPa": 5.0, "kinetic_energy_and_motion": "O 57%, S 42%; stretches S–O antisymmetrically"}, {"frequency_cm-1": 1192, "symmetry": "Bu", "allowed_in": "infrared", "gruneisen_parameter": 0.12, "slope_cm-1_per_GPa": 2.6, "kinetic_energy_and_motion": "O 57%, S 42%; stretches S–O antisymmetrically"}, {"frequency_cm-1": 1193, "symmetry": "Ag", "allowed_in": "Raman", "gruneisen_parameter": 0.12, "slope_cm-1_per_GPa": 2.8, "kinetic_energy_and_motion": "O 56%, S 42%; stretches S–O antisymmetrically"}, {"frequency_cm-1": 3676, "symmetry": "Au", "allowed_in": "infrared", "gruneisen_parameter": 0.05, "slope_cm-1_per_GPa": 3.2, "kinetic_energy_and_motion": "H 94%; stretches O–H"}, {"frequency_cm-1": 3677, "symmetry": "Bg", "allowed_in": "Raman", "gruneisen_parameter": 0.05, "slope_cm-1_per_GPa": 3.3, "kinetic_energy_and_motion": "H 94%; stretches O–H"}, {"frequency_cm-1": 3688, "symmetry": "Ag", "allowed_in": "Raman", "gruneisen_parameter": 0.05, "slope_cm-1_per_GPa": 3.5, "kinetic_energy_and_motion": "H 94%; stretches O–H"}, {"frequency_cm-1": 3689, "symmetry": "Bu", "allowed_in": "infrared", "gruneisen_parameter": 0.05, "slope_cm-1_per_GPa": 3.6, "kinetic_energy_and_motion": "H 94%; stretches O–H"}], "bulk_modulus_GPa": 52, "percent_change_of_axes_for_1_percent_of_volume": {"a": 0.17, "b": 0.18, "c": 0.61}}, "ground_state": {"method": "r²SCAN+rVV10", "program": "dft", "energy_above_hull_meV_per_atom": 0, "magnetic_order": "none"}, "notes_on_the_results": {"notes": ["Its harmonic spectrum, by frozen waves, has a mode of 37i cm⁻¹ at q = (1/2, 0, 1/2), so the crystal may distort at 0 K, and all of this is for the undistorted structure."]}, "run_times": {"this_property": ["r²SCAN+rVV10 relaxation in a fixed cell, 9 runs (30 atoms, 120 k-points): from 16 s (1 step) to 53 s (8 steps) on 16 vCPUs (AMD EPYC), summing to 5.2 min.", "r²SCAN+rVV10 finite-difference Γ-point phonons with their ground state, 3 runs (30 atoms, 36 k-points): 2.4 to 7.6 min each on 16 vCPUs, summing to 12 min.", "Together these used 4.7 vCPU-hours."]}}